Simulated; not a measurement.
{"formula": "Sc5NbGa6", "space_group": "C2/m", "property": "Bader charges", "method": {"name": "r²SCAN, with Bader's analysis of the density", "program": "our DFT code", "known_error": "In our tests on over 100 crystals, our DFT code's and VASP's mean charges of an element differed by 0.01 e in the median, and by about 0.3 e at most, in perchlorates, where our DFT code's match a calculation with all the electrons."}, "notes": ["Sites are numbered by element in the order of the structure's list, and are given only where an element's atoms differ by 0.05 e or more.", "A Bader charge is not an oxidation state: in a salt it's usually smaller, and in an alloy it also counts how the atoms share the space.", "Our own script averages the atoms' charges, and gives any maximum of the density on a bond between two like atoms of a non-metal or metalloid to those atoms.", "Electrons between the atoms, as in an electride, count as an atom's unless the density has a maximum there."], "caution": "The crystal's structure or ground state is in some doubt; see the notes after the results.", "values": {"mean_charges_e": {"Sc": 1.32, "Nb": 0.35, "Ga": -1.16}, "charges_of_unlike_sites_e": {"Sc1": 1.35, "Sc2": 1.3, "Sc3": 1.33, "Ga1": -1.01, "Ga2": -1.24}, "mean_basin_volumes_Å3": {"Sc": 12.1, "Nb": 18.7, "Ga": 22.9}}, "structure": {"cell": {"a": 14.512, "b": 6.015, "c": 4.984, "beta": 94.26}, "sites": [["Sc", "2a", 0, 0, 0], ["Sc", "4i", 0.1691, 0, 0.6843], ["Sc", "4i", 0.332, 0, 0.319], ["Nb", "2b", 0, 0.5, 0], ["Ga", "4h", 0, 0.2594, 0.5], ["Ga", "8j", 0.16, 0.2553, 0.1828]], "relaxed_in": "r²SCAN", "starting_structure": "a calculated one from the Alexandria database"}, "ground_state": {"method": "r²SCAN", "program": "our DFT code", "energy_above_hull_meV_per_atom": 84, "magnetic_order": "antiferromagnetic", "kind_of_order_is_decided_in_this_method": false}, "notes_on_the_results": {"notes": ["The remaining notes are on the crystal's structure and ground state.", "The magnetic order is undecided, since the lowest states are too close to rank with confidence. DFT often gives a metal weak moments that the real one lacks, so this one's may not be real."]}, "run_times": {"this_property": ["Our DFT code, r²SCAN single point with Bader charges (24 atoms, 240 k-points, spin-polarised): 3.7 min on 16 vCPUs (AMD EPYC)."]}}